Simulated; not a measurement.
{"material": "amorphous SiO₂/largely crystalline HfO₂ with an oxide layer of Ba, at 10.9×10¹⁴ cations/cm²", "family": "thinner and thicker dipole layers between amorphous silica and largely crystalline hafnia", "design": {"dopant": "Ba", "codopant": null, "share": 50, "cations": 12}, "added_cations_1e14_per_cm2": {"Ba": 10.88}, "method": "Learned potentials made this structure. NEP89 quenched the two films, and PET-MAD relaxed them, and then, with every mass set to 25 u, melted the middle of the stack at 5000 K, held it at 3200 K for 4.5 ps, cooled it to 1400 K in 9 ps and then to 100 K, and relaxed it. r²SCAN at 500 eV (PAW, Γ point, dipole correction) then relaxed it for up to 12 steps, towards 0.12 eV/Å. Atoms tagged 0 stayed where the potentials put them, and those tagged 2 moved as one body. The undoped stacks' and crystalline oxides' values were calculated beforehand in the DFT code, with the same PAW files. A threshold shift is the vacuum step of a blank, which is the same stack with a layer of HfO₂, less this stack's. The blank's layer has as many cations as this one. What HSE06 adds to the blank is taken from a blank with eight. No cell was tested for whether bonds still join the silica to the hafnia.", "check_against_measurements": "At this dose the method failed its check. With La, Al and Y, mean shifts from the blank were 0.37 V off, where predicting no shift gives 0.29, though the three came out in the measured order. From the stack with no layer, which wasn't the check's zero, they were 0.20 V off. The measured values were interpolated or scaled from other doses, and the other elements and quantities are unchecked at this one. No measured shift was compared for Ba.", "limits": "There is no silicon channel, gate metal or fixed charge, and the layer was put at the interface by hand. The potentials have no explicit long-range electrostatics. PET-MAD's energies favour large dipoles more than r²SCAN's do, so it probably exaggerates differences between layers. The slab's free faces can set its gap. The melt's height is fixed by an assumed volume for each oxide, which the added thickness mostly repeats.", "note": "This is one small glass. Its step scatters from glass to glass by 0.6 to 1.2 V, depending on the layer, so only the mean of many is a prediction. A state's shares are as the DFT code divides it among the atoms, and another division would give other shares.", "zero_of_the_shifts": "The blank only adds HfO₂ to HfO₂, which should shift nothing, yet its vacuum step lies 0.41 ± 0.05 V from that of the stack with no layer, for an unknown cause. So the zero of these shifts is unsure by about that much, and those from the blank were mostly more negative than the measured ones.", "threshold_shift_of_all_cells_V": {"mean": -1.905, "standard_error": 0.092, "cells": 128, "mean_from_the_stack_with_no_layer": -1.495}, "r2SCAN": {"vacuum_step_hafnia_less_silica_eV": -0.177, "slab_gap_eV": 3.292, "highest_filled_state_shares": {"Si": 0.0, "O": 0.87, "Hf": 0.01, "Ba": 0.12}, "lowest_empty_state_shares": {"Si": 0.03, "O": 0.52, "Hf": 0.02, "Ba": 0.44}, "threshold_shift_V": -1.577, "largest_force_left_eV_per_angstrom": 0.084, "dopants": {"Ba": {"effective_coordination_number": 5.08, "oxygen_bond_angstrom": 2.635, "share_of_its_oxygens_on_Si": 0.32, "share_of_its_oxygens_on_Hf": 0.62}}, "Si_O_Si_bridges": 45, "oxygens_on_one_Si": 6, "O_O_bonds": 0}, "structure_from_the_learned_potentials": {"cell_angstrom": [10.5, 10.5, 31.0], "elements": "Si O O O O O O O O O Si O Si O O Si Si Si O O O O Si O O O O O Si O O Si O O O Si Si O O O O O O O O Si O Si O O Si Si Si O Si Si Si Si O O Si O O Si O O O Si O O Si O O O Hf Hf Hf O O Hf Hf O O O O Hf O O O Hf O O Hf O O O Hf O O Hf Hf Hf O Hf O O O O Hf O Hf O O O Hf Hf O O O O Hf O Hf O Hf O O O O Hf O O O O O O O Hf O O O O Hf Hf O Ba O O Ba Ba O Ba Ba Ba O Ba O O O O Ba Ba Ba Ba O O O Ba", "tags": "101111111000101100001001001001001111110001001000101111111000110011000111211211111111222211121212121221211221222221112122212122121222112111211222111111111111111111111111", "positions_angstrom": [[9.861, 3.716, 12.233], [1.604, 3.578, 8.515], [8.968, 1.501, 9.726], [0.363, 3.254, 10.986], [10.296, 5.268, 9.42], [8.082, 9.581, 9.632], [7.498, 0.398, 11.7], [5.532, 4.835, 10.396], [5.59, 9.454, 10.518], [5.848, 6.997, 8.878], [1.526, 3.075, 6.982], [8.261, 9.441, 5.251], [8.781, 1.322, 11.33], [1.726, 1.472, 6.917], [10.159, 7.242, 11.379], [0.479, 7.46, 12.792], [8.939, 3.014, 5.897], [4.393, 4.19, 6.924], [9.164, 0.213, 7.374], [5.529, 4.785, 5.866], [4.447, 1.247, 10.265], [5.599, 0.946, 6.08], [9.341, 0.075, 5.756], [0.597, 9.061, 12.963], [7.541, 5.536, 7.435], [2.897, 3.779, 6.319], [4.826, 0.856, 12.97], [0.413, 10.182, 5.495], [8.28, 0.438, 8.695], [2.043, 7.098, 12.246], [4.138, 5.215, 8.157], [7.196, 8.347, 5.883], [2.096, 5.07, 10.578], [7.26, 8.312, 12.109], [0.624, 9.807, 10.3], [0.818, 10.26, 11.872], [1.673, 9.085, 9.309], [6.193, 2.765, 11.731], [1.435, 9.415, 7.735], [3.192, 10.084, 5.846], [8.231, 4.339, 5.194], [10.048, 0.711, 12.121], [5.116, 2.912, 7.62], [6.744, 0.899, 8.409], [8.244, 6.758, 9.713], [7.1, 5.345, 5.876], [7.702, 2.66, 6.921], [7.386, 6.855, 8.379], [3.09, 9.489, 10.005], [7.171, 6.848, 5.196], [0.96, 4.212, 9.826], [4.829, 5.916, 9.449], [4.828, 1.844, 11.735], [8.621, 2.669, 12.188], [4.478, 10.25, 9.662], [9.444, 6.098, 10.513], [7.166, 9.43, 11.0], [1.708, 10.411, 6.478], [7.702, 8.119, 7.413], [9.097, 1.572, 5.105], [5.349, 4.176, 11.868], [5.597, 5.117, 13.113], [4.488, 10.1, 8.075], [6.295, 1.896, 7.218], [1.598, 7.476, 9.528], [2.196, 0.408, 12.292], [5.653, 8.899, 5.901], [4.717, 10.113, 6.466], [10.487, 3.394, 6.408], [3.918, 3.262, 11.985], [2.351, 6.641, 10.704], [3.926, 6.821, 10.459], [4.677, 6.07, 25.894], [8.975, 0.716, 20.027], [5.053, 2.915, 20.522], [6.116, 9.574, 24.368], [7.666, 4.469, 21.704], [0.646, 6.234, 18.653], [2.956, 10.04, 16.406], [5.418, 9.562, 20.032], [10.356, 9.746, 20.519], [5.514, 1.657, 15.947], [7.673, 3.696, 15.661], [3.569, 2.366, 21.767], [2.236, 6.072, 25.843], [0.866, 2.573, 24.362], [9.928, 9.572, 25.894], [5.001, 0.823, 24.076], [3.814, 4.669, 20.65], [4.104, 1.018, 17.081], [8.815, 9.668, 22.003], [10.25, 7.823, 24.08], [2.351, 0.728, 21.744], [5.002, 7.822, 24.081], [4.439, 5.695, 17.678], [10.252, 4.323, 24.078], [10.417, 5.937, 20.48], [2.236, 2.573, 25.836], [0.412, 9.316, 18.647], [8.782, 4.321, 25.471], [6.119, 2.572, 24.373], [5.814, 6.206, 18.962], [9.928, 6.072, 25.894], [7.664, 0.867, 21.757], [1.101, 9.644, 22.159], [5.002, 4.321, 24.08], [2.277, 0.82, 23.881], [1.117, 1.008, 20.176], [0.867, 6.073, 24.368], [2.236, 9.576, 25.841], [3.53, 4.32, 25.468], [7.487, 2.575, 25.85], [7.53, 4.318, 23.887], [6.274, 9.492, 22.143], [2.299, 4.066, 21.817], [7.87, 7.843, 21.779], [7.529, 0.828, 23.887], [1.301, 5.922, 22.071], [7.528, 7.822, 23.886], [4.677, 9.572, 25.892], [3.53, 0.821, 25.466], [1.027, 2.49, 22.282], [6.116, 6.071, 24.37], [6.933, 8.034, 19.958], [3.531, 7.821, 25.47], [7.486, 9.576, 25.841], [1.086, 4.052, 20.253], [2.28, 4.324, 23.882], [9.057, 4.492, 20.063], [8.781, 7.822, 25.47], [9.93, 2.571, 25.891], [10.25, 0.822, 24.076], [7.199, 6.325, 17.586], [4.356, 2.344, 18.737], [4.677, 2.57, 25.895], [6.334, 6.153, 22.216], [8.752, 2.617, 21.754], [10.163, 2.569, 20.23], [7.487, 6.073, 25.843], [6.393, 4.425, 19.984], [9.588, 7.829, 20.438], [2.279, 7.822, 23.886], [0.866, 9.572, 24.366], [8.782, 0.822, 25.471], [5.376, 10.192, 18.169], [2.232, 2.429, 13.835], [6.295, 2.758, 22.237], [6.236, 1.039, 20.336], [9.358, 4.838, 16.982], [3.954, 9.096, 12.938], [3.665, 9.988, 20.906], [3.649, 7.302, 21.822], [8.493, 8.552, 17.841], [2.566, 7.992, 17.832], [0.086, 3.776, 13.615], [5.381, 4.278, 15.708], [8.6, 0.168, 16.432], [10.043, 2.689, 18.25], [10.341, 6.777, 14.048], [4.495, 7.74, 19.496], [7.482, 1.343, 14.414], [2.469, 4.168, 18.16], [7.406, 1.761, 17.942], [0.538, 0.698, 16.966], [8.898, 6.051, 22.053], [9.016, 5.05, 11.693], [2.725, 2.397, 16.368], [7.818, 6.421, 13.643]]}, "structure_after_r2SCAN": {"cell_angstrom": [10.5, 10.5, 31.0], "elements": "Si O O O O O O O O O Si O Si O O Si Si Si O O O O Si O O O O O Si O O Si O O O Si Si O O O O O O O O Si O Si O O Si Si Si O Si Si Si Si O O Si O O Si O O O Si O O Si O O O Hf Hf Hf O O Hf Hf O O O O Hf O O O Hf O O Hf O O O Hf O O Hf Hf Hf O Hf O O O O Hf O Hf O O O Hf Hf O O O O Hf O Hf O Hf O O O O Hf O O O O O O O Hf O O O O Hf Hf O Ba O O Ba Ba O Ba Ba Ba O Ba O O O O Ba Ba Ba Ba O O O Ba", "tags": "101111111000101100001001001001001111110001001000101111111000110011000111211211111111222211121212121221211221222221112122212122121222112111211222111111111111111111111111", "positions_angstrom": [[9.729, 3.749, 12.117], [1.604, 3.578, 8.515], [8.915, 1.53, 9.728], [0.306, 3.282, 10.948], [10.307, 5.318, 9.369], [8.11, 9.603, 9.639], [7.29, 0.435, 11.64], [5.615, 4.844, 10.321], [5.607, 9.343, 10.439], [5.848, 6.997, 8.878], [1.526, 3.075, 6.982], [8.261, 9.441, 5.251], [8.624, 1.284, 11.315], [1.726, 1.472, 6.917], [10.165, 7.175, 11.463], [0.533, 7.517, 12.814], [8.939, 3.014, 5.897], [4.393, 4.19, 6.924], [9.164, 0.213, 7.374], [5.529, 4.785, 5.866], [4.463, 1.199, 10.212], [5.599, 0.946, 6.08], [9.341, 0.075, 5.756], [0.777, 9.126, 12.841], [7.541, 5.536, 7.435], [2.897, 3.779, 6.319], [4.667, 0.975, 12.955], [0.413, 10.182, 5.495], [8.28, 0.438, 8.695], [2.073, 7.052, 12.321], [4.138, 5.215, 8.157], [7.196, 8.347, 5.883], [2.044, 5.104, 10.599], [7.426, 8.298, 12.049], [0.607, 9.941, 10.243], [0.733, 10.409, 11.812], [1.654, 9.126, 9.327], [6.12, 2.773, 11.701], [1.435, 9.415, 7.735], [3.192, 10.084, 5.846], [8.231, 4.339, 5.194], [9.801, 0.553, 12.121], [5.116, 2.912, 7.62], [6.744, 0.899, 8.409], [8.305, 6.862, 9.662], [7.1, 5.345, 5.876], [7.702, 2.66, 6.921], [7.386, 6.855, 8.379], [3.062, 9.504, 10.021], [7.171, 6.848, 5.196], [0.944, 4.246, 9.807], [4.833, 5.92, 9.436], [4.731, 1.869, 11.652], [8.546, 2.658, 12.142], [4.483, 10.176, 9.677], [9.448, 6.138, 10.47], [7.142, 9.412, 10.983], [1.708, 10.411, 6.478], [7.702, 8.119, 7.413], [9.097, 1.572, 5.105], [5.296, 4.196, 11.766], [5.491, 5.127, 13.023], [4.488, 10.1, 8.075], [6.295, 1.896, 7.218], [1.553, 7.528, 9.618], [1.951, 0.798, 12.286], [5.653, 8.899, 5.901], [4.717, 10.113, 6.466], [10.487, 3.394, 6.408], [3.854, 3.316, 11.742], [2.358, 6.673, 10.754], [3.915, 6.787, 10.435], [4.126, 7.029, 25.659], [8.423, 1.68, 19.843], [4.532, 3.861, 20.243], [5.565, 10.532, 24.132], [7.114, 5.413, 21.48], [0.061, 7.205, 18.453], [2.523, 10.88, 15.947], [4.859, 10.487, 19.824], [9.793, 10.7, 20.308], [4.834, 2.555, 15.593], [7.289, 4.424, 15.56], [3.007, 3.305, 21.42], [1.684, 7.031, 25.608], [0.314, 3.531, 24.127], [9.376, 10.531, 25.659], [4.45, 1.782, 23.841], [3.298, 5.64, 20.399], [3.564, 1.906, 16.85], [8.253, 10.612, 21.786], [9.699, 8.781, 23.844], [1.802, 1.666, 21.521], [4.451, 8.78, 23.846], [3.81, 6.688, 17.459], [9.7, 5.282, 23.843], [9.878, 6.889, 20.308], [1.684, 3.532, 25.6], [-0.113, 10.273, 18.437], [8.23, 5.28, 25.236], [5.567, 3.531, 24.137], [5.192, 7.132, 18.77], [9.376, 7.03, 25.659], [7.105, 1.815, 21.53], [0.546, 10.585, 21.928], [4.45, 5.28, 23.845], [1.726, 1.779, 23.645], [0.573, 1.938, 19.967], [0.315, 7.032, 24.133], [1.684, 10.535, 25.606], [2.978, 5.279, 25.233], [6.935, 3.534, 25.615], [6.978, 5.276, 23.652], [5.715, 10.43, 21.89], [1.784, 5.018, 21.57], [7.308, 8.787, 21.547], [6.978, 1.786, 23.652], [0.774, 6.88, 21.842], [6.977, 8.781, 23.651], [4.125, 10.53, 25.656], [2.978, 1.779, 25.23], [0.486, 3.456, 22.039], [5.564, 7.03, 24.135], [6.375, 8.953, 19.7], [2.979, 8.779, 25.234], [6.935, 10.534, 25.606], [0.561, 5.01, 20.017], [1.728, 5.282, 23.646], [8.538, 5.428, 19.849], [8.229, 8.78, 25.235], [9.378, 3.53, 25.656], [9.699, 1.78, 23.841], [6.558, 7.133, 17.368], [3.965, 3.36, 18.382], [4.125, 3.528, 25.659], [5.781, 7.111, 21.968], [8.2, 3.568, 21.557], [9.637, 3.503, 20.069], [6.935, 7.032, 25.608], [5.873, 5.361, 19.744], [9.031, 8.776, 20.22], [1.727, 8.78, 23.65], [0.315, 10.531, 24.131], [8.23, 1.78, 25.235], [4.749, 11.095, 17.946], [2.168, 2.955, 13.694], [5.731, 3.712, 21.985], [5.68, 1.972, 20.092], [8.789, 5.685, 17.071], [3.293, 9.682, 13.804], [3.112, 10.922, 20.694], [3.102, 8.252, 21.626], [8.067, 9.271, 17.635], [1.966, 8.921, 17.704], [-0.144, 3.967, 13.532], [4.999, 5.15, 15.657], [8.02, 0.88, 16.302], [9.511, 3.542, 18.081], [10.422, 6.998, 14.162], [3.913, 8.686, 19.3], [6.953, 1.977, 14.266], [1.899, 5.077, 17.898], [6.893, 2.561, 17.741], [-0.056, 1.623, 16.673], [8.35, 6.997, 21.829], [8.866, 5.028, 11.511], [2.082, 3.172, 16.276], [7.847, 6.364, 13.554]]}, "run_times": ["melt and quench of 2 cells with the learned potential PET-MAD, 64 runs (168 atoms): 2,013 to 5,289 s each on 4 vCPUs (AMD EPYC, Intel Xeon).", "r²SCAN relaxation, 127 runs (168 atoms): 137 to 1,746 s each on 16 vCPUs (AMD EPYC, Intel Xeon).", "HSE06 single point, 4 runs (168 atoms): 495 to 1,125 s each on 16 vCPUs (AMD EPYC, Intel Xeon).", "r²SCAN relaxation (168 atoms): 643 s on 16 vCPUs (AMD EPYC)."]}